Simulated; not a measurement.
{"formula": "Tl2MnPuCl8", "space_group": "P-1", "property": "Bader charges", "method": {"name": "r²SCAN+U (U = 1.7 eV on Mn and 1 eV on Pu), with Bader's analysis of the density", "program": "our DFT code", "known_error": "In our tests on over 100 crystals, our DFT code's and VASP's mean charges of an element differed by 0.01 e in the median, and by about 0.3 e at most, in perchlorates, where our DFT code's match a calculation with all the electrons."}, "notes": ["Sites are numbered by element in the order of the structure's list, and are given only where an element's atoms differ by 0.05 e or more.", "A Bader charge is not an oxidation state: in a salt it's usually smaller, and in an alloy it also counts how the atoms share the space.", "Our own script averages the atoms' charges, and gives any maximum of the density on a bond between two like atoms of a non-metal or metalloid to those atoms.", "The values leave out spin–orbit coupling.", "The remaining notes are on the crystal's structure and ground state.", "An order of f orbitals can distort a crystal far more here than it really does.", "In our tests on five chlorides and bromides, the gap in r²SCAN with a U was up to 1.5 eV too narrow.", "r²SCAN+U can choose the wrong magnetic order, or give one to a crystal that really has none."], "caution": "The crystal's structure or ground state is in some doubt; see the notes after the results.", "values": {"mean_charges_e": {"Tl": 0.8, "Mn": 1.46, "Pu": 2.29, "Cl": -0.67}, "charges_of_unlike_sites_e": {"Cl1": -0.73, "Cl2": -0.62, "Cl3": -0.67, "Cl4": -0.66}, "mean_basin_volumes_Å3": {"Tl": 32.3, "Mn": 11.7, "Pu": 18.2, "Cl": 31.9}}, "structure": {"cell": {"a": 6.563, "b": 7.959, "c": 7.999, "alpha": 77.46, "beta": 71.17, "gamma": 74.02}, "sites": [["Tl", "2i", 0.3731, 0.8338, 0.3668], ["Mn", "1a", 0, 0, 0], ["Pu", "1c", 0, 0.5, 0], ["Cl", "2i", 0.1849, 0.0411, 0.6824], ["Cl", "2i", 0.215, 0.5224, 0.6669], ["Cl", "2i", 0.2477, 0.1797, 0.06], ["Cl", "2i", 0.253, 0.682, 0.0436]], "relaxed_in": "r²SCAN+U (U = 1.7 eV on Mn and 1 eV on Pu)", "starting_structure": "a calculated one from the Alexandria database"}, "ground_state": {"method": "r²SCAN+U", "program": "our DFT code", "energy_above_hull_meV_per_atom": 38, "magnetic_order": "ferromagnetic", "kind_of_order_is_decided_in_this_method": false}, "notes_on_the_results": {"notes": ["The basins leave out 7% of the cell, where the density is under 0.001 electrons per bohr³.", "The remaining notes are on the crystal's structure and ground state.", "The crystal's relaxation moved far from the starting structure.", "The crystal's relaxation began in space group P2/m with 12 atoms in the primitive cell, and didn't keep that symmetry.", "The ground state's moments on plutonium are the spins alone, without the orbital moments that spin–orbit coupling brings. The real moments on plutonium, and their order, may be quite different, or they may vanish.", "The magnetic order is undecided, since the lowest states are too close to rank with confidence.", "The gap depends on the order: in r²SCAN+U and on the same k-points, another state, with opposed spins and no net moment, has a gap that is 0.09 eV wider."]}, "run_times": {"this_property": ["Our DFT code, r²SCAN+U single point with Bader charges (12 atoms, 144 k-points, spin-polarised): 70 s on 16 vCPUs (Intel Xeon)."]}}